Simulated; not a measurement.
{"formula": "Hf2PtAl3", "space_group": "R-3m", "property": "magnetic ground state among collinear orders", "method": {"name": "r²SCAN", "program": "dft", "known_error": "On metals with no moment on V to Ni or in an f shell in our tests, it told rightly whether a magnet has a net moment or is an antiferromagnet in 4 of 7, gave moments to 7 of 18 that have no magnetic order, and made weak magnets' moments several times too large. Its competing phases and elements may have used any of our builds. Put on one zero, their energies agreed within 0.13 meV per atom in nine of ten, but about one magnetic run in fifty ended in another state."}, "notes": ["The moments are spins alone, and a site's is that within a sphere whose radius is about 0.4 of its atom's shortest bond."], "caution": "Some of these results are doubtful; see the notes after them.", "structure": {"cell": {"a": 5.267, "c": 12.598}, "sites": [["Hf", "6c", 0, 0, 0.3742], ["Pt", "3a", 0, 0, 0], ["Al", "9d", 0.5, 0, 0.5]], "relaxed_in": "r²SCAN", "starting_structure": "a calculated one, made by putting other elements into a structure from the Materials Project or the Crystallography Open Database and relaxing it with the learned potential PET-OMat"}, "values": {"magnetic_order": "antiferromagnetic", "kind_of_order_is_decided_in_this_method": false, "net_moment_μB_per_formula_unit": 0.0, "site_moments_μB": {"Hf": [0.21, -0.21], "Pt": [0.11, -0.11]}, "with_spin_orbit": {"sizes_of_spin_moments_μB": {"Hf": 0.07}}, "without_it_on_the_same_k_points": {"sizes_of_spin_moments_μB": {"Hf": 0.22}}, "list_of_orders": [{"order": "the ground state's order (spins opposed in all of the Hf–Hf pairs at 3.17 Å and none at 3.21 Å)", "energy_meV_per_magnetic_atom": -2.6}, {"order": "no moments", "energy_meV_per_magnetic_atom": 0}]}, "ground_state": {"method": "r²SCAN", "program": "dft", "energy_above_hull_meV_per_atom": 9}, "notes_on_the_results": {"notes": ["The values with spin–orbit coupling rest on a further run, with no atom moved and the spins started along c. All the others leave it out. A first run with the coupling lost most or all of the spin moments, or their order, so the values with it are from a repeat, which used direct minimisation and ended lower in energy.", "By their coarse meshes of k-points, the list's energies can be several meV off.", "The crystal lies 9 meV per atom above another structure of this formula, one from our own calculations in space group Ama2.", "The magnetic order is undecided, since the lowest states are too close to rank with confidence. The values are for one of them. Spins are parallel out to 3.08 Å, and opposed in all of the Hf–Hf pairs at 3.17 Å and in none at 3.21 Å. The spins form alternating (001) layers, 4.2 Å apart. Only some starts reach its moments, and DFT often gives such a metal moments that the real one lacks, so this one's may not be real.", "This is the lowest state found from ten collinear starts. The list's distances and energies, per Hf or Pt atom, are from rougher runs with fewer k-points, on the structure relaxed from parallel spins. With the two compared states relaxed and with the full k-points, this state lies 2.5 meV per Hf or Pt atom below the state without moments.", "Spin–orbit coupling takes the ground state's density of states at the Fermi level from 0.35 to 0.46 per eV per atom."]}}